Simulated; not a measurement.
{"formula": "NH4ZrSnF7", "space_group": "Pmna", "property": "elastic stiffness", "method": {"name": "r²SCAN, from the stresses under small strains with the atoms relaxed, at 0 K", "program": "dft", "known_error": "In our tests of r²SCAN on semiconductors and insulators without moments, the bulk modulus was typically 6% from the measured one (167 crystals), and the shear modulus 4%, mostly too high (57)."}, "notes": ["The values leave out spin–orbit coupling.", "The remaining notes are on the crystal's structure and ground state.", "The gap of a halide in r²SCAN is typically 25 to 35% too narrow, by our tests."], "caution": "Some of these results are doubtful; see the notes after them.", "values": {"bulk_modulus_GPa": null, "shear_modulus_GPa": null, "young_modulus_GPa": null, "poisson_ratio": null, "elastically_stable": null, "elastic_constants_GPa": null, "density_g_per_cm3": 3.78}, "structure": {"cell": {"a": 8.429, "b": 6.072, "c": 12.407}, "sites": [["N", "4g", 0.25, 0.2741, 0.25], ["H", "8i", 0.1566, 0.179, 0.2239], ["H", "8i", 0.213, 0.3729, 0.3115], ["Zr", "4h", 0, 0.251, 0.9173], ["Sn", "4h", 0, 0.2597, 0.5911], ["F", "4e", 0.1414, 0, 0], ["F", "4h", 0, -0.0021, 0.8092], ["F", "4h", 0, 0.3757, 0.073], ["F", "4h", 0, 0.3917, 0.4152], ["F", "4h", 0, 0.389, 0.76], ["F", "8i", 0.2338, 0.3428, 0.8963]], "relaxed_in": "r²SCAN", "starting_structure": "a measured one from the Crystallography Open Database"}, "ground_state": {"method": "r²SCAN", "program": "dft", "energy_above_hull_meV_per_atom": 0, "magnetic_order": "none"}, "notes_on_the_results": {"notes": ["A strain of about 1% moves atoms by up to 0.43 Å, too far for the stresses to be taken as linear in it, so there are no reliable elastic constants. The crystal is very soft along that motion, or unstable. Atoms of the site H2, counting that element's sites in the structure's order, move furthest, one of them roughly along [2−21], under the strain ε₃ = +1%, ε₆ = −1.5% (x along a and y in the plane of a and b).", "A linear fit to the stresses all the same gives, in GPa, C₁₁ = 113, C₁₂ = 28.1, C₁₃ = 7.9, C₂₂ = 72.6, C₂₃ = 37.7, C₃₃ = 82.9, C₄₄ = 6.1, C₅₅ = 11.3, C₆₆ = −16.1 (atoms relaxed under strains of about 1%, x along a and y in the plane of a and b). By those the crystal would be mechanically unstable, but such a fit can't show that it is. These numbers may be far off, and don't count as results."]}, "run_times": {"this_property": ["r²SCAN relaxation in a fixed cell for the elastic constants, 6 runs (56 atoms, 36 k-points): from 49 s (6 steps) to 1.8 min (10 steps) on 16 vCPUs, summing to 8.6 min."]}}